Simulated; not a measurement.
{"title": "A matched pair for the selective deposition of Mo: MoCl₅, with CF₃C₂H₄SH as the inhibitor, on TiN(100) and on SiO₂", "precursor": "MoCl₅ [molybdenum pentachloride]", "inhibitor": "CF₃C₂H₄SH [3,3,3-trifluoropropanethiol]", "series": ["Selective deposition: MoCl₅ [molybdenum pentachloride], after each inhibitor, on two surfaces. The first is bare TiN(100), and the second is amorphous SiO₂ with 4.1 OH per nm²"], "method": "Plane-wave PAW DFT, on periodic slabs. Learned potentials quenched any glass and proposed the poses and paths, and r²SCAN+rVV10 refined the lowest, so it gives the structures, bond lengths and charges. The other functionals' energies are single points on those structures, with hybrids only where the slab has a gap. A lower pose or path may exist, and only a few sorts of first reaction were searched. On a layer those were up to three sorts at what is left of the surface, and one attack on the inhibitor.", "known_errors": "Such calculations failed our test of whether they predict a measured selectivity. A kinetic rule, which we fixed beforehand, turned their energies into a call of growth on one surface, on the other, or with no selectivity. It was right for 22 of 50 published cases (44%), where always saying “no selectivity” is right for 25. Of the 25 selective cases it got 6 and had 3 backwards, and it called 9 of the other 25 selective. Where all the functionals agreed it was right for 19 of 38. On 24 further cases it got 11, as does that same guess. This tests the slabs, the energies and that rule together, and says nothing of any one energy's accuracy. The simpler comparisons of rates that are given here weren't tested themselves, and neither they nor the methods' agreement should be read as a forecast of whether or where a film grows. Each surface is one small, ideal patch, which is taken to stay as it is. A rate is that of the most reactive site that was found, however scarce, so a face with few such sites can seem as reactive as one with many. Steps, grain boundaries, dirt, later reactions, the precursor's decomposition in the gas and the growth of nuclei are left out, so a ratio of first steps' rates isn't a film's selectivity. This method's transition states missed our check against measurements: r²SCAN+rVV10 put 18 of 19, mostly of small molecules on silicon and metals, lower against the gas than experiments do, and was off by 0.38 eV on average (76% of their mean size, or 3.7 decades in a rate at 250 °C), and rev-vdW-DF2 by 0.30 eV (59%). A second check judged r²SCAN+rVV10's mean errors by pass marks that we fixed beforehand. Its measurements are mostly of small molecules, and its desorptions mostly of weakly bound ones, near 200 K. The 55 free-energy barriers to desorption from metals were 22% off, mostly too high, which passes, but is no better than guessing one value for all (rev-vdW-DF2 was 30% off, mostly too low, and misses). Without Au and Ag r²SCAN+rVV10's error is 32%, which would miss. The 31 on bare oxides and graphite were 18% off, which passes (rev-vdW-DF2 was 29% off, and misses). The 20 prefactors of desorption were 1.5 decades off, mostly too high, which only just passes, but is no better than guessing one value for all. The 16 free-energy barriers to a first reaction on metals were 26% off, mostly too low, which misses (rev-vdW-DF2 was 26% off, mostly too low, and misses). The 14 free-energy barriers to a layer's decomposition on metals were 51% off, mostly too high, which misses, and is no better than guessing one value for all (rev-vdW-DF2 was 50% off, and misses). The worst was four times too high, in a perfect layer that left its fragments no free site, and 3 more layers gave no value. The 10 chances that a precursor reacts at a collision were 4.2 decades off, too high in 8, which misses, and is no better than guessing one value for all (rev-vdW-DF2 was 4.0 decades off, too high in 8, and misses). About half of those references are our estimates from the dose that saturates a face, whereas the calculation is for its best site. The 12 chances that H₂ or CH₄ reacts at a collision with a metal were 1.6 decades off, too high in 12, which passes (rev-vdW-DF2 was 1.0 decades off, too high in 10, and passes). The 43 full layers' densities were 27% off, which misses. On metals the outcome was right for 42 of 43 molecules that react on heating, and 18 of 27 that leave whole, which misses. Another 5 of its slowest cases hadn't ended. No rate was checked for a precursor of Mo, Ru or Hf, on a native oxide, or for any precursor on a layer. The SiO₂ slab isn't in its lowest form. The values here count from the slab as it was prepared, unless they say otherwise.", "definitions": "Energies are electronic ones, in eV, with no zero-point term. A binding energy, a top and a reaction energy count from the surface and the molecule apart, and are negative where they lie lower. A reaction's top is its highest saddle, or what stands in for one, and its products may lie higher still. Its barrier is that top above the whole molecule's bound state, as it's given. No barrier was searched between that state and the gas or a path's start, so the desorption barrier is taken as the binding's size. A reaction's values are those of the site where its path was followed, and its product may lie lower at another. A table of the fastest reaction's rates takes each method's own fastest at each temperature. But on a layer each reaction's way in from the gas was followed too, and gives the top where it's the harder step. A layer's loss counts from the intact layer, with any co-reactant apart. It's that of one of the better-held molecules, so a weaker one may go sooner, and the last ones later. A method that has no value for it is given r²SCAN+rVV10's in the fates. Those and the uptakes are a freshly dosed layer's, before any co-reactant. A star marks what is bound to the surface, and ·H a molecule or ligand that has taken up a hydrogen.", "rates": {"about": "Rates are by transition-state theory, from each named method's energies on r²SCAN+rVV10's structures, with a value for each temperature. The spread is the range of the methods' logarithms. rev-vdW-DF2 and optB88-vdW are close kin, so their agreement shows little. Gases are ideal, with their translation, rigid rotation, symmetry number and spin. Calculated vibrations are r²SCAN+rVV10's harmonic ones, of the whole molecule and of the surface's light atoms that it engages. A small imaginary one counts as real, and any under 50 cm⁻¹ is raised to that. Vibrations from the clean face are r²SCAN+rVV10's harmonic ones for the same sort of state without the inhibitor, so they leave out any entropy that crowding takes. Estimated vibrations come from a rule of ours, which turns a gas's rigid motions into soft vibrations and is fitted to calculated ones, so their prefactors are only typical ones. On 919 calculated states, most of them outside that fit, it misses the free energy's thermal part by 12% on average (about 13-fold in a rate at 280 °C), and by far more with bulky ligands, so it's shifted to match a like calculated state where there is one. Every site is taken to cover 0.2 nm², to match the calculated one, to ignore its neighbours and to trap each molecule that strikes it while it's empty. Desorption follows from that by detailed balance. “At once” marks a constant over kT/h, about 10¹³ s⁻¹, where this theory fails and no spread is given. A reaction's rate is how fast an unreacted site is converted for good, if that were its only reaction. A product can fall back until its by-product leaves, or until a further step uses it up, which is assumed to take a second. Only the time that a site spends unreacted is counted, so a rate can exceed that step's. A layer's group that leaves as a molecule counts as lost only once it's in the gas. An H atom that splits off an arriving molecule on a metal is assumed not to return. The rate includes the wait for a molecule, so it can't exceed the collisions, and methods that all reach that limit may still differ on the barrier. Tunnelling, other conformers and a weakly bound molecule's free gliding are left out, so the spread isn't the whole error. These are single steps on an ideal face, and not rates of growth.", "celsius": [250, 400, 550], "pressures_Pa": {"precursor": 10, "inhibitor": 100}}, "surfaces": {"TiN(100)": {"is": "bare TiN(100)", "work_function_eV": {"r²SCAN+rVV10": 2.79}}, "SiO₂": {"is": "amorphous SiO₂ with 4.1 OH per nm²", "note": "This is one patch of 1.5 nm² of one glass, whose sites differ from each other and from other patches'. It has strained small rings, and hollows about 5 Å deep.", "slab's_band_edges_from_the_vacuum_eV": {"r²SCAN+rVV10": {"highest_filled": -8.15, "lowest_empty": -1.93}, "HSE06-D3(BJ)": {"highest_filled": -9.09, "lowest_empty": -1.75}}}}, "precursor_on_the_clean_surfaces": {"TiN(100)": {"cell": "1.16 nm², 104 atoms before the gas, 3×3 k-points and 510 eV", "whole_molecule": {"held_by": "4 bonds between its Cl and the face's Ti and 1 bond between its Mo and the face's N", "shortest_distances_Å": {"its Cl to the face's Ti": 2.42, "its Mo to the face's N": 2.23}, "its_most_stretched_bond": "Mo–Cl, by 10%", "bader_charge_of_the_bound_molecule_e": -1.43, "binding_energy_eV": {"r²SCAN+rVV10": -6.57, "rev-vdW-DF2": -5.69, "optB88-vdW": -5.89, "spread": "0.88 eV (13%)"}, "vibrations": "calculated", "desorption": {"log10_prefactor_per_second_at_400_C": 18.9, "log10_rate_constant_per_second": {"r²SCAN+rVV10": [-43.1, -29.3, -20.5], "rev-vdW-DF2": [-34.6, -22.7, -15.1], "optB88-vdW": [-36.6, -24.2, -16.4], "spread": [8.5, 6.6, 5.4]}}}, "fastest_reaction_by_r²SCAN+rVV10_at_400_C": {"equation": "MoCl₅ → MoCl₄* + Cl*", "doubts": ["Some of these results are doubtful; see the notes after them."], "sort": "scission of its Mo–Cl bond", "lengths_at_its_top_Å": {"Mo–Cl, parting": 3.46}, "bader_charge_of_the_gas's_atoms_at_its_end_e": -1.78, "reaction_energy_eV": {"r²SCAN+rVV10": -6.79, "rev-vdW-DF2": -5.97, "optB88-vdW": -6.19, "spread": "0.82 eV (12%)"}, "vibrations": "calculated", "log10_prefactor_per_second_at_400_C": 12.8, "notes_on_the_results": {"doubts": ["By r²SCAN+rVV10 at 400 °C its product mostly falls back, so its rate rests on the assumed further step, and would be higher if that is quicker."]}}}, "SiO₂": {"cell": "1.45 nm², 101 atoms before the gas, 1×1 k-points and 540 eV", "whole_molecule": {"held_by": "1 bond between its Mo and the face's O and 1 hydrogen bond between its Cl and the face's H", "shortest_distances_Å": {"its Mo to the face's O": 2.28, "its Cl to the face's H": 2.11}, "bader_charge_of_the_bound_molecule_e": -0.04, "binding_energy_eV": {"r²SCAN+rVV10": -1.08, "rev-vdW-DF2": -0.9, "optB88-vdW": -1.18, "HSE06-D3(BJ)": -1.15, "spread": "0.28 eV (26%)"}, "vibrations": "calculated", "desorption": {"log10_prefactor_per_second_at_400_C": 17.6, "log10_rate_constant_per_second": {"r²SCAN+rVV10": [8.3, 10.4, 11.7], "rev-vdW-DF2": [10.0, 11.7, 12.8], "optB88-vdW": [7.4, 9.7, 11.1], "HSE06-D3(BJ)": [7.6, 9.9, 11.3], "spread": [2.6, 2.0, 1.7]}}}, "fastest_reaction_by_r²SCAN+rVV10_at_400_C": {"equation": "O–H* + MoCl₅ → O–MoCl₄* + HCl", "doubts": ["Some of these results are doubtful; see the notes after them."], "sort": "exchange of its Cl with the face's O–H", "lengths_at_its_top_Å": {"O–H, parting": 1.83, "H–Cl, forming": 1.31, "Mo–O, forming": 1.96}, "reaction_energy_with_the_by_product_in_the_gas_eV": {"r²SCAN+rVV10": -0.2, "rev-vdW-DF2": -0.15, "optB88-vdW": -0.4, "HSE06-D3(BJ)": -0.35, "spread": "0.25 eV (125%)"}, "the_same_with_the_product_settled_to_a_lower_form_which_the_rates_do_not_use_eV": {"r²SCAN+rVV10": -0.67, "rev-vdW-DF2": -0.5, "optB88-vdW": -0.65, "HSE06-D3(BJ)": -0.72, "spread": "0.22 eV (33%)"}, "desorption_barrier_of_the_by_product_eV": {"r²SCAN+rVV10": 0.34, "rev-vdW-DF2": 0.31, "optB88-vdW": 0.4, "HSE06-D3(BJ)": 0.37, "spread": "0.09 eV (26%)"}, "vibrations": "calculated", "log10_prefactor_per_second_at_400_C": 13.3, "notes_on_the_results": {"doubts": ["Another proposed path, which might be lower, came to nothing in DFT."]}}, "other_reactions": [{"equation": "MoCl₅ → MoCl₄* + Cl*", "no_result": "DFT followed it, but its top, its product or its rate was unsound, so its values are left out. As calculated it wasn't clearly faster than those that are given, though it might be."}]}}, "inhibitor_on_the_clean_surfaces": {"TiN(100)": {"cell": "1.16 nm², 104 atoms before the gas, 3×3 k-points and 570 eV", "whole_molecule": {"held_by": "1 bond between its S and the face's Ti", "shortest_distances_Å": {"its S to the face's Ti": 2.68}, "bader_charge_of_the_bound_molecule_e": -0.07, "binding_energy_eV": {"r²SCAN+rVV10": -0.99, "rev-vdW-DF2": -0.82, "optB88-vdW": -0.97, "spread": "0.17 eV (17%)"}, "vibrations": "calculated", "desorption": {"log10_prefactor_per_second_at_400_C": 17.5, "log10_rate_constant_per_second": {"r²SCAN+rVV10": [9.2, 11.0, 12.2], "rev-vdW-DF2": [10.8, 12.3, "at once"], "optB88-vdW": [9.4, 11.2, 12.3], "spread": [1.6, 1.3, null]}}}, "fastest_reaction_by_r²SCAN+rVV10_at_400_C": {"equation": "CF₃C₂H₄SH → C₃H₄F₃S* + H*, by S–H scission, with the H going to the face's N", "doubts": ["Some of these results are doubtful; see the notes after them."], "sort": "scission of its S–H bond at the face's N", "lengths_at_its_top_Å": {"S–H, parting": 1.52, "H–N, forming": 1.51}, "bader_charge_of_the_gas's_atoms_at_its_end_e": -0.31, "vibrations": "calculated and estimated", "log10_prefactor_per_second_at_400_C": 13.3, "notes_on_the_results": {"doubts": ["By r²SCAN+rVV10 at 400 °C its H could return within a second, so its rate holds only if that H is carried off."]}}, "other_reactions": [{"equation": "CF₃C₂H₄SH → C₃H₄F₃S* + H*, by S–H scission, on the face's metal atoms"}, {"equation": "CF₃C₂H₄SH → C₃H₄F₃S* + H*, by C–H scission, with the H going to the face's N", "doubts": ["Some of these results are doubtful; see the notes after them."], "notes_on_the_results": {"doubts": ["At 400 °C its product mostly falls back.", "Its reaction energy is that of a lower form of the product, to which no way was calculated."]}}]}, "SiO₂": {"cell": "1.45 nm², 101 atoms before the gas, 1×1 k-points and 570 eV", "whole_molecule": {"held_by": "1 hydrogen bond between its S and the face's H and 1 hydrogen bond between its F and the face's H", "shortest_distances_Å": {"its S to the face's H": 2.38, "its F to the face's H": 2.13}, "bader_charge_of_the_bound_molecule_e": 0.02, "binding_energy_eV": {"r²SCAN+rVV10": -0.82, "rev-vdW-DF2": -0.69, "optB88-vdW": -0.95, "HSE06-D3(BJ)": -0.76, "ωB97M-V": -0.84, "spread": "0.26 eV (32%)"}, "vibrations": "calculated", "desorption": {"log10_prefactor_per_second_at_400_C": 17.1, "log10_rate_constant_per_second": {"r²SCAN+rVV10": [10.6, 12.0, 12.9], "rev-vdW-DF2": [11.8, 13.0, "at once"], "optB88-vdW": [9.2, 11.0, 12.1], "HSE06-D3(BJ)": [11.1, 12.5, "at once"], "ωB97M-V": [10.4, 11.9, 12.8], "spread": [2.6, 2.0, null]}}}, "fastest_reaction_by_r²SCAN+rVV10_at_400_C": {"equation": "OH* + CF₃C₂H₄SH → C₃H₄F₃S* + H₂O", "doubts": ["Some of these results are doubtful; see the notes after them."], "sort": "condensation of its S–H with the face's O–H group", "lengths_at_its_top_Å": {"S–H, parting": 2.26, "Si–O, parting": 1.97, "H–O, forming": 0.97, "Si–S, forming": 2.3}, "reaction_energy_with_the_by_product_in_the_gas_eV": {"r²SCAN+rVV10": 0.35, "rev-vdW-DF2": 0.34, "optB88-vdW": 0.17, "HSE06-D3(BJ)": 0.29, "ωB97M-V": 0.3, "spread": "0.18 eV (51%)"}, "desorption_barrier_of_the_by_product_eV": {"r²SCAN+rVV10": 0.22, "rev-vdW-DF2": 0.07, "optB88-vdW": 0.15, "HSE06-D3(BJ)": 0.08, "ωB97M-V": 0.18, "spread": "0.15 eV (68%)"}, "vibrations": "calculated and estimated", "log10_prefactor_per_second_at_400_C": 12.0, "notes_on_the_results": {"doubts": ["Its top has no imaginary vibration among the atoms that were moved, so it's very flat, or needs more of the face to move."]}}, "other_reactions": [{"equation": "CF₃C₂H₄SH → C₃H₄F₃S* + H*, by S–H scission, opening one of the face's Si–O bonds", "notes_on_the_results": {"doubts": ["At 400 °C its product mostly falls back.", "A path with a saddle 0.16 eV lower was passed over, for its poorer product or its other stages."]}}]}}, "inhibitor_layers": {"TiN(100)": {"form": "a layer of C₃H₄SF₃ from CF₃C₂H₄SH, held by S–Ti bonds (CF₃C₂H₄SH → C₃H₄SF₃* + ½ H₂)", "doubts": ["Some of these results are doubtful; see the notes after them."], "molecules_in_the_cell": 10, "molecules_per_nm2": 5.6, "height_Å": 6.5, "bonds_to_the_face": {"S–Ti": {"for_each_molecule": 2.0, "mean_Å": 2.61}}, "share_of_the_face_hidden_from_above": 1.0, "widest_opening_from_above_Å": 0.0, "widest_opening_with_one_missing_Å": 1.2, "energy_of_adding_the_first_eV": {"r²SCAN+rVV10": -1.69, "rev-vdW-DF2": -1.35, "optB88-vdW": -1.58, "spread": "0.34 eV (20%)"}, "loss_by_heat": {"equation": "C₃H₄F₃S* → C₃H₄F₃* + S*", "doubts": ["Like thiolates on this face pass their alkyl to a neighbour's S, over far lower tops. No such path was calculated here, so the layer may go sooner than this.", "Some of these results are doubtful; see the notes after them."], "reaction_energy_eV": {"r²SCAN+rVV10": 2.29, "rev-vdW-DF2": 2.46, "optB88-vdW": 2.33, "spread": "0.17 eV (7%)"}, "vibrations": "calculated and estimated", "notes_on_the_results": {"doubts": ["By r²SCAN+rVV10 at 400 °C its product mostly falls back, so its rate of crossing is an upper limit on its decomposing by this path.", "Bonds other than its own changed too, and the energies include that.", "In C₃H₄F₃S* → C₃H₄F₃* + S* nothing was followed to the gas. Its products lie where the path ended, which may be far above their lowest places. So the molecule may decompose nearly as fast as it crosses that top.", "The layer is crowded, in that its weakest molecule gains 0.6 eV less than a lone one in r²SCAN+rVV10. Any one molecule's loss can relieve that, so a fast loss may only thin the layer."]}}, "notes_on_the_results": {"doubts": ["The program warned of the cell with 5 molecules (density in vacuum).", "The program warned of the cell with 6 molecules (density in vacuum).", "The program warned of the cell with 7 molecules (density in vacuum).", "The program warned of the cell with 8 molecules (density in vacuum).", "The program warned of the cell with 9 molecules (density in vacuum).", "The program warned of the cell with 10 molecules (density in vacuum).", "The program warned of the cell with 11 molecules (density in vacuum)."]}}, "SiO₂": {"form": "a layer of C₃H₄SF₃ from CF₃C₂H₄SH, held by S–Si bonds, in place of some of the face's OH (CF₃C₂H₄SH + OH* → C₃H₄SF₃* + H₂O)", "molecules_in_the_cell": 5, "molecules_per_nm2": 3.4, "height_Å": 3.6, "bonds_to_the_face": {"S–Si": {"for_each_molecule": 1.0, "mean_Å": 2.11}}, "share_of_the_face_hidden_from_above": 0.9, "widest_opening_from_above_Å": 1.9, "widest_opening_with_one_missing_Å": 3.1, "face's_protons_left_in_the_cell": {"O–H": 1}, "energy_of_adding_the_first_eV": {"r²SCAN+rVV10": 0.26, "rev-vdW-DF2": 0.23, "optB88-vdW": 0.1, "HSE06-D3(BJ)": 0.14, "ωB97M-V": 0.24, "spread": "0.16 eV (62%)"}, "notes_on_the_results": {"doubts": ["By r²SCAN+rVV10 this form wouldn't be taken up in 100 s at 100 Pa and then stay for a second, between 100 and 300 °C, so the layer may not form.", "At 200 °C, with the inhibitor at 100 Pa and what it gives off at 0.1 Pa, this layer's free energy is about 2.0 eV a cell above that of the clean face, by r²SCAN+rVV10 and a lone molecule's thermal terms. So it would fill only with more of the inhibitor, or less of that gas."]}}}, "precursor_on_a_full_layer": {"TiN(100)": {"cell": "1.78 nm², with 270 atoms in the slab and its layer, 2×2 k-points and a cutoff of 570 eV", "whole_molecule": {"held_by": "no bond or hydrogen bond, going by distances", "shortest_distances_Å": {"its Cl to an inhibitor's F": 3.16}, "height_of_its_Mo_above_the_undisturbed_layer's_highest_heavy_atom_Å": 3.4, "bader_charge_of_the_bound_molecule_e": -0.05, "binding_energy_eV": {"r²SCAN+rVV10": -0.35, "rev-vdW-DF2": -0.29, "optB88-vdW": -0.46, "spread": "0.17 eV (49%)"}, "vibrations": "estimated", "desorption": {"log10_rate_constant_per_second": {"r²SCAN+rVV10": ["at once", "at once", "at once"], "rev-vdW-DF2": ["at once", "at once", "at once"], "optB88-vdW": ["at once", "at once", "at once"]}}}}, "SiO₂": "It wasn't calculated, since this layer isn't shown to stay at any of these temperatures, by any of the methods."}, "precursor_on_a_layer_with_one_molecule_missing": {"TiN(100)": {"cell": "1.78 nm², with 259 atoms in the slab and its layer, 2×2 k-points and a cutoff of 570 eV", "whole_molecule": {"held_by": "no bond or hydrogen bond, going by distances", "shortest_distances_Å": {"its Cl to an inhibitor's H": 2.58}, "height_of_its_Mo_above_the_undisturbed_layer's_highest_heavy_atom_Å": 2.3, "bader_charge_of_the_bound_molecule_e": -0.2, "binding_energy_eV": {"r²SCAN+rVV10": -0.59, "rev-vdW-DF2": -0.41, "optB88-vdW": -0.63, "spread": "0.22 eV (37%)"}, "vibrations": "estimated", "desorption": {"log10_rate_constant_per_second": {"r²SCAN+rVV10": [12.5, "at once", "at once"], "rev-vdW-DF2": ["at once", "at once", "at once"], "optB88-vdW": [12.2, "at once", "at once"]}}}, "other_reactions": [{"equation": "MoCl₅ → MoCl₄* + Cl*", "doubts": ["Some of these results are doubtful; see the notes after them."], "r²SCAN+rVV10": {"reaction_energy_eV": -1.26}, "notes_on_the_results": {"doubts": ["Its product is a neutral MoCl₄ with no bond to the face or the layer, which could desorb. That wasn't calculated, so its rate isn't that of anything's staying, and leaves out any escape before that product falls back."]}}]}, "SiO₂": "It wasn't calculated, since this layer isn't shown to stay at any of these temperatures, by any of the methods."}, "comparison": {"about": "These are calculated steps on ideal slabs, and no forecast of whether or where a film grows, even where the methods agree. A rule that we built on such steps called 22 of 50 published cases of selective deposition rightly (44%), where always saying “no selectivity” gets 25. What follows comes from the same states as the rates above. The precursor's uptake is how often an empty site gains it for at least a second. Where the bound molecule stays that long, every collision is assumed to count, less any that a calculated saddle before that state turns back. Otherwise it's the collisions times the chance of its likeliest reaction that leaves its central atom there. It has a range where a product can fall back or carry that atom off, or where the whole molecule, if it ignored its neighbours, would fill most sites but leaves within a second, as the further step that uses that state up takes a second or no time. Where r²SCAN+rVV10 has a by-product leave within that second, its calculated exit is the further step, and gives no range. By our own criterion the inhibitor stays where a lone molecule takes the layer's form within 100 s at 100 Pa, and then can't return to the gas within a second. A form that loses an H to a metal, or an acidic one to a bare metallic nitride's N or a metal's adsorbed O (whose hop to the metal is assumed), stays instead unless it's over 0.2 eV uphill in free energy, with that H adsorbed or gone as H₂ at 0.1 Pa, and always where we lack the H's energy. The layer is then taken to be complete, unless heat removes one of its molecules, or takes one over the top of a scission on a metal (other than a β hydrogen's), within a second, which may only thin it, and the precursor then has no rate. Nor has it where a form that wouldn't last crosses such a top, or loses one of two fragments other than H, sooner than it returns to the gas. Otherwise, where no form stays the surface is taken to be clean, though a few molecules may still break there, and where only another form does, whose layer wasn't calculated, the precursor has no rate. A layer is full by our own cut-off on what a further molecule gains, and a missing molecule's site is as it was before the inhibitor came. Further bonds, cross-links and reactions of a molecule's leftover ligands are left out, and only a few sorts of loss were searched. A form that has given off a by-product is assumed not to return, though on a hydroxylated oxide it might, by taking a neighbouring OH's proton.", "the_inhibitor's_fate": {"TiN(100)": {"note": "These leave out a possible way of decomposing, which wasn't searched.", "r²SCAN+rVV10": ["stays", "stays", "stays unless it decomposes"], "rev-vdW-DF2": ["stays", "stays but may not fill its layer", "stays but may not fill its layer"], "optB88-vdW": ["stays", "stays", "stays unless it decomposes"]}, "SiO₂": {"r²SCAN+rVV10": ["reacts too slowly to stay", "reacts too slowly to stay", "reacts too slowly to stay"], "rev-vdW-DF2": ["reacts too slowly to stay", "reacts too slowly to stay", "reacts too slowly to stay"], "optB88-vdW": ["reacts too slowly to stay", "reacts too slowly to stay", "reacts too slowly to stay"], "HSE06-D3(BJ)": ["reacts too slowly to stay", "reacts too slowly to stay", "reacts too slowly to stay"], "ωB97M-V": ["reacts too slowly to stay", "reacts too slowly to stay", "reacts too slowly to stay"]}}, "log10_of_the_precursor's_uptake_on_TiN(100)_over_that_on_SiO₂": {"without the inhibitor": {"r²SCAN+rVV10": [1.0, 1.8, 2.2], "rev-vdW-DF2": [2.0, 2.5, 2.8], "optB88-vdW": [0.0, 0.4, 1.0], "spread": [2.0, 2.1, 1.8]}}, "at_400_C": {"the inhibitor": "By r²SCAN+rVV10, on TiN(100) the inhibitor stays, and on SiO₂ it reacts too slowly to stay. On TiN(100) the layer's form lasts only if the H that it loses is carried off. On TiN(100) the layer may decompose far sooner than calculated, by a scission that wasn't searched. On TiN(100) no rate is given for the layer's loss by H₂.", "without the inhibitor": "By r²SCAN+rVV10, on TiN(100) the precursor binds by 6.6 eV and stays, and is assumed to be taken up at every collision, which is an upper limit, as any barrier on its way in is left out. On SiO₂ the precursor is taken up by reacting (O–H* + MoCl₅ → O–MoCl₄* + HCl), at about 10^2 s⁻¹. On SiO₂ that reaction may have an easier way than the one that is given, so the rate may be too low. Its calculated uptake is at least tenfold faster on TiN(100) by r²SCAN+rVV10 and rev-vdW-DF2, but within tenfold on the two by optB88-vdW. It's over 1 s⁻¹ on both by all 3 methods."}}, "run_times": {"about": "Measured hours of all the calculations that this pair draws on, most of which other records share. A card is a GPU.", "programs": ["dft", "dft", "PET-MAD-S 1.6.0", "dft-python", "simple-dftd3 1.7"], "r²SCAN+rVV10": {"core_hours": 2918.17}, "rev-vdW-DF2": {"core_hours": 226.62}, "optB88-vdW": {"core_hours": 247.23}, "HSE06-D3(BJ)": {"core_hours": 35.31, "card_hours": 0.07}, "ωB97M-V": {"core_hours": 63.8, "card_hours": 0.01}, "searches, and other runs": {"core_hours": 791.77, "card_hours": 0.24}}}